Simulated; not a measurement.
{"material": "amorphous SiO₂/largely crystalline HfO₂ with an oxide layer of 50% In and 50% Nb, at 10.9×10¹⁴ cations/cm²", "family": "thinner and thicker dipole layers between amorphous silica and largely crystalline hafnia", "design": {"dopant": "Nb", "codopant": "In", "share": 50, "cations": 12}, "added_cations_1e14_per_cm2": {"In": 5.44, "Nb": 5.44}, "method": "Learned potentials made this structure. NEP89 quenched the two films, and PET-MAD relaxed them, and then, with every mass set to 25 u, melted the middle of the stack at 5000 K, held it at 3200 K for 4.5 ps, cooled it to 1400 K in 9 ps and then to 100 K, and relaxed it. r²SCAN at 500 eV (PAW, Γ point, dipole correction) then relaxed it for up to 12 steps, towards 0.12 eV/Å. Atoms tagged 0 stayed where the potentials put them, and those tagged 2 moved as one body. The undoped stacks' and crystalline oxides' values were calculated beforehand in the DFT code, with the same PAW files. A threshold shift is the vacuum step of a blank, which is the same stack with a layer of HfO₂, less this stack's. The blank's layer has as many cations as this one. What HSE06 adds to the blank is taken from a blank with eight. No cell was tested for whether bonds still join the silica to the hafnia.", "check_against_measurements": "At this dose the method failed its check. With La, Al and Y, mean shifts from the blank were 0.37 V off, where predicting no shift gives 0.29, though the three came out in the measured order. From the stack with no layer, which wasn't the check's zero, they were 0.20 V off. The measured values were interpolated or scaled from other doses, and the other elements and quantities are unchecked at this one. No measured shift was compared for In. No measured shift was compared for Nb.", "limits": "There is no silicon channel, gate metal or fixed charge, and the layer was put at the interface by hand. The potentials have no explicit long-range electrostatics. PET-MAD's energies favour large dipoles more than r²SCAN's do, so it probably exaggerates differences between layers. The slab's free faces can set its gap. The melt's height is fixed by an assumed volume for each oxide, which the added thickness mostly repeats.", "note": "This is one small glass. Its step scatters from glass to glass by 0.6 to 1.2 V, depending on the layer, so only the mean of many is a prediction. A state's shares are as the DFT code divides it among the atoms, and another division would give other shares.", "zero_of_the_shifts": "The blank only adds HfO₂ to HfO₂, which should shift nothing, yet its vacuum step lies 0.41 ± 0.05 V from that of the stack with no layer, for an unknown cause. So the zero of these shifts is unsure by about that much, and those from the blank were mostly more negative than the measured ones. This layer's mean shift is negative from the blank and positive from the stack with no layer, so the calculation doesn't show which way it moves a threshold.", "threshold_shift_of_all_cells_V": {"mean": -0.185, "standard_error": 0.071, "cells": 127, "mean_from_the_stack_with_no_layer": 0.226}, "r2SCAN": {"vacuum_step_hafnia_less_silica_eV": -2.056, "slab_gap_eV": 3.312, "highest_filled_state_shares": {"Si": 0.03, "O": 0.96, "Hf": 0.0, "In": 0.01, "Nb": 0.0}, "lowest_empty_state_shares": {"Si": 0.0, "O": 0.36, "Hf": 0.06, "In": 0.09, "Nb": 0.48}, "threshold_shift_V": 0.691, "largest_force_left_eV_per_angstrom": 0.115, "dopants": {"In": {"effective_coordination_number": 5.02, "oxygen_bond_angstrom": 2.135, "share_of_its_oxygens_on_Si": 0.38, "share_of_its_oxygens_on_Hf": 0.55}, "Nb": {"effective_coordination_number": 4.28, "oxygen_bond_angstrom": 1.895, "share_of_its_oxygens_on_Si": 0.24, "share_of_its_oxygens_on_Hf": 0.44}}, "Si_O_Si_bridges": 40, "oxygens_on_one_Si": 16, "O_O_bonds": 0}, "structure_from_the_learned_potentials": {"cell_angstrom": [10.5, 10.5, 31.0], "elements": "Si O O O O Si Si O O O Si O Si O O Si Si O Si Si O O O O O O O Si O O Si O O O O O O O Si O Si Si O O Si O Si O O O O Si O O O O Si O O O Si O O Si O O Si O O Si Si Si O O O O Hf O O Hf Hf O O O O O Hf O O O O O Hf O O O Hf O O O O O O Hf O O Hf Hf Hf O O O O O Hf O O Hf Hf Hf O O Hf O O Hf O O O O Hf Hf O O Hf O Hf O Hf Hf O Hf Hf O O O O O In O In O Nb O In Nb In O In Nb O O O O Nb O O In O O O O O O O Nb O Nb O O", "tags": "111110100100100011010101010011010011110010011010100100100001111001011011112111211211121112121122212211112122121221111112222221212122112222122222111111111111111111111111111111111111", "positions_angstrom": [[6.986, 5.889, 16.79], [8.03, 9.928, 14.471], [3.978, 0.83, 12.196], [9.933, 10.449, 12.035], [7.319, 10.256, 11.744], [1.683, 9.349, 5.933], [9.564, 6.032, 9.493], [3.358, 4.165, 8.529], [4.925, 0.256, 5.691], [9.097, 7.292, 13.468], [9.61, 0.079, 6.117], [5.833, 0.377, 8.157], [3.69, 4.281, 13.507], [0.012, 7.313, 8.809], [5.95, 8.423, 5.361], [5.747, 9.278, 8.427], [9.013, 3.105, 9.597], [2.2, 5.029, 10.607], [7.364, 8.308, 6.205], [5.721, 2.335, 14.876], [2.105, 6.207, 7.776], [9.289, 6.362, 11.033], [8.967, 1.576, 5.939], [3.744, 0.049, 18.321], [4.511, 8.769, 7.482], [5.702, 9.0, 10.013], [7.072, 8.589, 7.789], [4.584, 9.181, 5.888], [9.89, 1.993, 10.383], [2.895, 4.587, 14.907], [1.116, 0.447, 8.238], [8.004, 2.369, 12.956], [8.209, 4.13, 6.63], [3.106, 8.949, 5.21], [7.718, 5.185, 12.955], [3.768, 5.706, 12.724], [5.725, 0.954, 14.02], [7.466, 0.34, 17.776], [8.014, 2.541, 6.861], [8.266, 6.064, 8.53], [1.291, 4.647, 15.42], [0.682, 6.831, 7.405], [0.907, 7.991, 6.326], [1.483, 1.41, 11.84], [4.604, 10.422, 13.367], [1.533, 2.036, 8.223], [0.303, 0.803, 10.963], [8.243, 2.182, 8.433], [3.917, 6.402, 9.818], [2.145, 10.183, 7.245], [6.48, 2.259, 6.454], [2.971, 1.924, 11.58], [10.131, 0.107, 7.675], [10.202, 5.732, 6.749], [5.633, 5.301, 16.245], [7.892, 6.78, 6.036], [8.597, 5.654, 6.98], [3.987, 2.076, 7.263], [8.492, 9.428, 5.798], [10.03, 4.43, 9.296], [3.803, 5.382, 11.11], [7.077, 7.53, 11.748], [7.826, 3.775, 10.378], [5.31, 1.259, 6.895], [0.48, 10.253, 5.239], [3.359, 2.056, 10.009], [3.064, 2.584, 8.461], [1.016, 10.447, 9.777], [5.238, 9.118, 12.659], [2.675, 5.5, 9.096], [6.354, 8.957, 11.495], [8.279, 6.576, 12.284], [5.143, 3.567, 13.883], [3.879, 2.758, 21.563], [1.952, 9.338, 23.976], [0.065, 4.798, 14.354], [7.159, 9.331, 20.57], [8.382, 7.773, 19.897], [8.95, 9.338, 23.975], [5.466, 1.186, 18.079], [2.048, 6.933, 21.723], [3.702, 9.012, 25.789], [1.826, 3.008, 20.074], [1.93, 5.531, 20.312], [2.133, 8.118, 19.924], [1.948, 1.366, 23.775], [0.26, 4.317, 20.436], [0.179, 5.557, 22.137], [3.687, 5.478, 22.093], [5.451, 4.087, 23.975], [7.156, 2.701, 21.384], [8.952, 4.09, 23.978], [5.389, 6.8, 21.665], [4.454, 2.897, 18.775], [3.701, 1.319, 25.729], [0.2, 6.571, 25.74], [3.703, 10.451, 24.258], [9.41, 2.627, 19.747], [7.201, 6.57, 25.734], [1.952, 4.09, 23.973], [0.117, 8.062, 21.56], [7.232, 0.223, 22.141], [3.716, 0.282, 22.028], [5.465, 1.559, 21.728], [0.204, 3.76, 25.788], [7.183, 8.029, 22.074], [5.451, 7.866, 25.365], [0.2, 10.453, 24.259], [7.116, 4.26, 20.002], [7.2, 3.76, 25.79], [1.717, 0.174, 20.155], [0.2, 9.014, 25.788], [8.949, 1.366, 23.778], [8.856, 5.108, 20.46], [3.546, 4.232, 20.117], [5.4, 5.264, 20.174], [0.961, 8.29, 14.463], [9.048, 1.53, 21.644], [8.81, 6.708, 21.716], [8.95, 7.866, 25.366], [8.952, 6.618, 23.781], [3.702, 6.57, 25.737], [5.45, 2.615, 25.364], [5.449, 1.365, 23.778], [0.201, 1.32, 25.731], [1.928, 1.63, 21.604], [7.199, 9.011, 25.789], [3.728, 8.006, 21.958], [5.449, 6.613, 23.781], [5.737, 0.441, 20.029], [8.951, 2.615, 25.364], [1.95, 7.867, 25.369], [0.184, 0.262, 22.121], [7.111, 5.493, 22.118], [0.202, 5.205, 24.266], [5.452, 9.337, 23.973], [3.702, 5.204, 24.264], [7.202, 1.319, 25.736], [9.079, 7.0, 18.17], [7.202, 5.202, 24.263], [1.95, 6.618, 23.784], [1.951, 2.615, 25.361], [7.202, 10.453, 24.262], [3.701, 3.761, 25.789], [2.926, 8.163, 17.003], [1.332, 3.252, 16.236], [7.137, 2.755, 15.428], [10.153, 0.622, 17.571], [8.583, 3.975, 14.622], [9.408, 8.096, 16.401], [6.631, 3.712, 11.93], [7.0, 2.677, 18.604], [10.274, 7.177, 14.968], [1.094, 6.063, 16.196], [4.179, 4.071, 16.939], [3.455, 9.792, 16.48], [1.85, 6.774, 18.214], [5.505, 8.272, 20.113], [3.733, 9.478, 20.251], [0.422, 1.531, 16.09], [5.405, 10.087, 16.575], [7.032, 7.502, 17.178], [9.018, 10.471, 20.186], [0.004, 8.504, 18.655], [0.29, 9.42, 20.224], [0.014, 5.728, 18.654], [0.142, 2.803, 21.93], [7.37, 9.319, 16.284], [8.325, 5.666, 15.867], [3.16, 5.176, 18.233], [1.969, 0.494, 16.181], [4.721, 2.198, 16.175], [9.344, 2.872, 16.774], [2.935, 3.208, 12.596], [10.014, 1.32, 14.543], [8.729, 1.838, 18.145], [4.917, 4.228, 11.028], [8.465, 0.528, 13.075], [3.683, 9.866, 14.549], [7.55, 5.388, 18.27]]}, "structure_after_r2SCAN": {"cell_angstrom": [10.5, 10.5, 31.0], "elements": "Si O O O O Si Si O O O Si O Si O O Si Si O Si Si O O O O O O O Si O O Si O O O O O O O Si O Si Si O O Si O Si O O O O Si O O O O Si O O O Si O O Si O O Si O O Si Si Si O O O O Hf O O Hf Hf O O O O O Hf O O O O O Hf O O O Hf O O O O O O Hf O O Hf Hf Hf O O O O O Hf O O Hf Hf Hf O O Hf O O Hf O O O O Hf Hf O O Hf O Hf O Hf Hf O Hf Hf O O O O O In O In O Nb O In Nb In O In Nb O O O O Nb O O In O O O O O O O Nb O Nb O O", "tags": "111110100100100011010101010011010011110010011010100100100001111001011011112111211211121112121122212211112122121221111112222221212122112222122222111111111111111111111111111111111111", "positions_angstrom": [[6.832, 6.086, 16.687], [8.026, 10.138, 14.492], [3.894, 0.829, 12.178], [9.959, 10.529, 12.094], [7.316, 10.345, 11.74], [1.683, 9.349, 5.933], [9.561, 6.042, 9.493], [3.358, 4.165, 8.529], [4.925, 0.256, 5.691], [9.083, 7.43, 13.426], [9.61, 0.079, 6.117], [5.833, 0.377, 8.157], [3.663, 4.387, 13.512], [0.012, 7.313, 8.809], [5.95, 8.423, 5.361], [5.747, 9.278, 8.427], [8.983, 3.133, 9.587], [2.176, 5.053, 10.605], [7.364, 8.308, 6.205], [5.636, 2.471, 14.901], [2.105, 6.207, 7.776], [9.284, 6.399, 11.025], [8.967, 1.576, 5.939], [3.53, 0.317, 18.278], [4.511, 8.769, 7.482], [5.683, 9.05, 10.026], [7.072, 8.589, 7.789], [4.584, 9.181, 5.888], [9.805, 2.01, 10.414], [2.824, 4.704, 14.888], [1.116, 0.447, 8.238], [7.91, 2.474, 12.941], [8.209, 4.13, 6.63], [3.106, 8.949, 5.21], [7.702, 5.286, 12.935], [3.708, 5.804, 12.717], [5.595, 1.085, 14.052], [7.287, 0.572, 17.785], [8.014, 2.541, 6.861], [8.266, 6.064, 8.53], [1.228, 4.805, 15.425], [0.682, 6.831, 7.405], [0.907, 7.991, 6.326], [1.441, 1.571, 11.798], [4.547, 10.494, 13.38], [1.533, 2.036, 8.223], [0.286, 0.866, 10.967], [8.243, 2.182, 8.433], [3.89, 6.437, 9.806], [2.145, 10.183, 7.245], [6.48, 2.259, 6.454], [2.96, 1.992, 11.576], [10.131, 0.107, 7.675], [10.202, 5.732, 6.749], [5.456, 5.508, 16.186], [7.892, 6.78, 6.036], [8.597, 5.654, 6.98], [3.987, 2.076, 7.263], [8.492, 9.428, 5.798], [10.03, 4.439, 9.309], [3.761, 5.452, 11.114], [7.079, 7.62, 11.726], [7.778, 3.829, 10.316], [5.31, 1.259, 6.895], [0.48, 10.253, 5.239], [3.377, 2.09, 10.012], [3.064, 2.584, 8.461], [0.997, 10.487, 9.795], [5.265, 9.21, 12.706], [2.675, 5.5, 9.096], [6.345, 9.044, 11.504], [8.278, 6.668, 12.267], [5.126, 3.725, 13.918], [3.617, 3.053, 21.576], [1.674, 9.669, 23.962], [0.0, 4.938, 14.37], [6.902, 9.617, 20.569], [8.091, 8.031, 19.895], [8.672, 9.669, 23.96], [5.288, 1.411, 18.065], [1.774, 7.226, 21.701], [3.424, 9.343, 25.775], [1.583, 3.293, 20.07], [1.686, 5.81, 20.289], [1.843, 8.398, 19.896], [1.669, 1.696, 23.76], [0.001, 4.602, 20.413], [-0.087, 5.859, 22.107], [3.425, 5.782, 22.078], [5.173, 4.418, 23.96], [6.887, 2.99, 21.311], [8.674, 4.421, 23.964], [5.13, 7.104, 21.653], [4.3, 3.165, 18.812], [3.422, 1.65, 25.715], [-0.078, 6.902, 25.725], [3.424, 10.782, 24.244], [9.197, 2.878, 19.694], [6.923, 6.901, 25.72], [1.674, 4.421, 23.959], [-0.148, 8.36, 21.563], [6.959, 0.536, 22.136], [3.449, 0.577, 22.009], [5.199, 1.85, 21.707], [-0.074, 4.091, 25.774], [6.923, 8.339, 22.078], [5.172, 8.197, 25.35], [-0.078, 10.784, 24.245], [6.855, 4.531, 19.911], [6.922, 4.091, 25.776], [1.457, 0.46, 20.15], [-0.078, 9.345, 25.774], [8.67, 1.697, 23.764], [8.583, 5.362, 20.442], [3.313, 4.513, 20.125], [5.167, 5.557, 20.172], [0.898, 8.421, 14.478], [8.771, 1.843, 21.622], [8.533, 6.983, 21.696], [8.672, 8.197, 25.351], [8.674, 6.948, 23.766], [3.424, 6.901, 25.722], [5.172, 2.946, 25.35], [5.17, 1.696, 23.764], [-0.078, 1.651, 25.717], [1.662, 1.921, 21.593], [6.921, 9.342, 25.775], [3.449, 8.301, 21.927], [5.17, 6.944, 23.767], [5.494, 0.714, 20.024], [8.673, 2.946, 25.35], [1.672, 8.198, 25.354], [-0.084, 0.576, 22.111], [6.85, 5.808, 22.122], [-0.077, 5.536, 24.251], [5.174, 9.668, 23.958], [3.424, 5.535, 24.249], [6.924, 1.65, 25.721], [8.848, 7.284, 18.157], [6.923, 5.533, 24.249], [1.672, 6.948, 23.77], [1.673, 2.946, 25.346], [6.924, 10.784, 24.247], [3.423, 4.092, 25.774], [2.767, 8.372, 17.053], [1.285, 3.452, 16.315], [7.076, 2.814, 15.463], [9.925, 0.852, 17.496], [8.52, 4.067, 14.627], [9.32, 8.229, 16.381], [6.622, 3.829, 11.893], [6.807, 2.931, 18.521], [10.203, 7.311, 14.963], [1.047, 6.227, 16.187], [4.024, 4.292, 16.945], [3.298, 9.973, 16.46], [1.658, 6.989, 18.2], [5.244, 8.562, 20.107], [3.457, 9.761, 20.203], [0.312, 1.765, 16.093], [5.248, 10.296, 16.604], [6.891, 7.71, 17.055], [8.752, 10.766, 20.197], [-0.323, 8.84, 18.672], [0.012, 9.718, 20.233], [-0.217, 6.023, 18.635], [-0.135, 3.108, 21.91], [7.212, 9.577, 16.258], [8.148, 5.807, 15.77], [2.992, 5.411, 18.238], [1.82, 0.673, 16.112], [4.607, 2.404, 16.187], [9.263, 3.175, 16.763], [2.968, 3.254, 12.626], [9.932, 1.651, 14.52], [8.541, 2.122, 18.074], [4.883, 4.308, 11.051], [8.45, 0.661, 13.045], [3.597, 9.928, 14.542], [7.348, 5.631, 18.204]]}, "run_times": ["melt and quench of 2 cells with the learned potential PET-MAD, 64 runs (180 atoms): 2,372 to 5,645 s each on 4 vCPUs (AMD EPYC, Intel Xeon).", "r²SCAN relaxation, 128 runs (180 atoms): 135 to 1,018 s each on 16 vCPUs (AMD EPYC, Intel Xeon).", "HSE06 single point, 4 runs (180 atoms): 771 to 895 s each on 16 vCPUs (AMD EPYC)."]}